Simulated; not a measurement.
{"formula": "Cs2TlZrOF5", "space_group": "I4mm", "property": "refractive index and optical absorption", "method": {"name": "r²SCAN with spin–orbit coupling, by independent particles, with the shift that would give HSE06's gap without the coupling, and without excitons, local fields or phonons", "program": "dft", "known_error": "In our tests it missed 15 measured gaps of compounds of Tl, Pb or Bi by 0.4 eV on average, mostly too low, and eight refractive indices were 4% too high."}, "notes": ["Each transition is smeared by 0.1 eV, which limits how well an onset is placed.", "In our tests on five halides of Tl or Pb, HSE06's gap with the coupling was 0.4 to 1.0 eV narrower than the measured one.", "The remaining notes are on the crystal's structure and ground state.", "The gap of a halide in r²SCAN is typically 25 to 35% too narrow, by our tests.", "With spin–orbit coupling a gap in r²SCAN is usually too narrow, so it needn't be nearer the real one than the gap without."], "structure": {"cell": {"a": 6.73, "c": 9.439}, "sites": [["Cs", "4b", 0, 0.5, 0], ["Tl", "2a", 0, 0, 0.231], ["Zr", "2a", 0, 0, 0.7653], ["O", "2a", 0, 0, 0.9657], ["F", "2a", 0, 0, 0.5378], ["F", "8c", 0.2155, 0.2155, 0.7417]], "relaxed_in": "r²SCAN", "starting_structure": "a calculated one from the Materials Project"}, "values": {"refractive_index_at_long_wavelengths": 1.66, "electronic_permittivity": 2.77, "refractive_index_at_589_nm": 1.69, "refractive_index_at_589_nm_by_polarisation": {"across c": 1.65, "along c": 1.77}, "birefringence_at_long_wavelengths": 0.105, "birefringence_at_589_nm": 0.117, "abbe_number": 38, "onset_of_direct_absorption_at_1_per_μm_eV": 5.25, "onset_above_band_gap_eV": 0.18, "onset_of_direct_absorption_at_10_per_μm_eV": 5.33, "direct_absorption_at_589_nm_per_μm": 0, "efficiency_of_an_ideal_solar_cell_0.5_μm_thick_by_direct_absorption_percent": 0.0}, "ground_state": {"method": "r²SCAN", "program": "dft", "energy_above_hull_meV_per_atom": 27, "magnetic_order": "none"}, "notes_on_the_results": {"notes": ["Every transition is moved up by 0.86 eV, which without the coupling would make the least direct gap 5.60 eV, as in HSE06. The coupling narrows r²SCAN's least direct gap by 0.35 eV, to 4.40 eV, which the shift makes 5.25 eV. It narrows r²SCAN's band gap by 0.27 eV, and the same change turns the 5.34 eV in HSE06 into 5.07 eV.", "All polarisations reach 1 per μm together, at 5.25 eV.", "Up to 12 eV, the mean ε₂, smoothed by 0.1 eV, has 5 peaks, of which the lowest in energy and the most prominent are 1.1 at 5.5 eV, 2.5 at 7.6 eV, 2.5 at 9.4 eV and 2.1 at 10.3 eV.", "Without the coupling, by the same functional and shift, absorption would reach 1 per μm at 5.60 eV, which is 0.26 eV above its band gap of 5.34 eV; the spread between polarisations would be 0.14 eV; the index at 589 nm would be 1.68; the Abbe number would be 40.4; a film's efficiency would be 0.0%."]}, "run_times": {"this_property": ["r²SCAN single point (10 atoms, 75 k-points): 5 s on 4 vCPUs (AMD EPYC).", "HSE06 single point with band energies (10 atoms, 3×3×3 k-mesh, bands at 6 k-points): 12 s on 16 vCPUs (Intel Xeon).", "r²SCAN+SOC single point with band energies (10 atoms, 75 k-points, with a search for the band edges over many further k-points): 6 s on 16 vCPUs (AMD EPYC).", "r²SCAN+SOC single point with independent-particle optics (10 atoms, 75 k-points, 9,375-point k-mesh for the optics, 176 bands): 14 min on 16 vCPUs (Intel Xeon).", "r²SCAN single point with independent-particle optics (10 atoms, 75 k-points, 9,375-point k-mesh for the optics, 88 bands): 54 s on 16 vCPUs (AMD EPYC).", "r²SCAN single point with independent-particle optics (10 atoms, 75 k-points, 88 bands, k·p interpolation between the k-points): 23 s on 4 vCPUs (AMD EPYC).", "Together these used 4.2 vCPU-hours."]}}